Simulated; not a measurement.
{"formula": "LiAgCu2O2", "space_group": "Ibam", "property": "relaxed structure and formation energy", "method": {"name": "r²SCAN", "program": "dft", "known_error": "On oxides and halides in our tests, it missed measured formation enthalpies by 0.07 eV per atom and volumes by 1% on average. Its competing phases and elements may have used any of our builds. Put on one zero, their energies agreed within 0.13 meV per atom in nine of ten, but about one magnetic run in fifty ended in another state."}, "notes": ["A learned potential took the relaxation's first steps, and DFT finished it. No distortion of lower symmetry was looked for, except any that an order of spins or orbitals brings, so the crystal may be unstable against one.", "The hull is built from a list of measured and predicted phases of these elements, in the same method. Most of those were relaxed by a learned potential and then loosely by DFT, which in a few left the potential's cell as it was.", "In our tests the cohesive energies of 22 transition metals missed by 0.4 eV per atom on average, and a compound carries its elements' errors in proportion.", "The formation energy is relative to bcc Li, fcc Ag, fcc Cu and O₂ molecules.", "Our list of phases has no other structure of this formula, so none was compared.", "r²SCAN binds monovalent Cu in oxides too weakly against divalent Cu and the metal, by about 0.1 eV for each Cu atom in our test against measurement. So it makes Cu₂O unstable against CuO and Cu, though the real one is stable.", "r²SCAN puts Cu's and Ag's filled d levels too high, so such a compound's gap is typically 0.8 to 1.5 eV too narrow, and can close."], "structure": {"cell": {"a": 6.04, "b": 8.94, "c": 5.358}, "sites": [["Li", "4a", 0, 0, 0.25], ["Ag", "4d", 0.5, 0, 0], ["Cu", "8e", 0.25, 0.25, 0.25], ["O", "8j", 0.1759, 0.1168, 0]], "relaxed_in": "r²SCAN", "before_relaxation": {"source": "a calculated one from the Open Quantum Materials Database", "space_group": "Ibam", "cell": {"a": 5.792, "b": 9.106, "c": 5.407}, "sites": [["Li", "4a", 0, 0, 0.25], ["Ag", "4d", 0.5, 0, 0], ["Cu", "8e", 0.25, 0.25, 0.25], ["O", "8j", 0.1694, 0.1192, 0]]}}, "values": {"formation_energy_eV_per_atom": -0.843, "energy_above_hull_meV_per_atom": 78, "cohesive_energy_eV_per_atom": 3.83, "band_gap_eV": 1.19, "gap_is_direct": false, "least_direct_gap_eV": 1.25, "density_g_per_cm3": 6.29, "volume_Å3_per_atom": 12.06, "magnetic_order": "none", "dimensions_of_bonding": 3, "is_polar": false, "nearest_neighbours_Å": {"Cu–O": 1.85, "Li–O": 2.0, "Ag–O": 2.22}, "neighbours": {"Li": "4 O at 2.00 Å [LiO₄ tetrahedron, angles 96 to 117°]", "Ag": "2 O at 2.22 Å (180° apart), 2 Ag at 2.68 Å and 8 Cu at 3.01 Å", "Cu": "2 O at 1.85 Å (180° apart), 2 Cu at 2.68 Å, 2 Li at 2.70 Å and 4 Ag at 3.01 Å", "O": "2 Cu at 1.85 Å, 2 Li at 2.00 Å and 1 Ag at 2.22 Å [OCu₂Li₂Ag square pyramid]"}, "shortest_distances_of_other_pairs_Å": {"Li–Li": 2.68, "Li–Ag": 3.3}, "lowest_mixture_of_other_formulas": [{"formula": "LiCu2O2", "space_group": "Pnma", "share_of_atoms": 0.833, "formation_energy_eV_per_atom": -1.105, "structure_is_from": "the Materials Project"}, {"formula": "Ag", "share_of_atoms": 0.167}], "energy_above_that_mixture_meV_per_atom": 78}, "notes_on_the_results": {"notes": ["Through its 4 O, Li shares edges with 2 Li. That count leaves out Ag and Cu.", "No moments survive from a start with parallel spins.", "The band gap is indirect, from the zone-boundary point k = (0, 1, 0) to a point near k = (0, 0.25, 0). The least direct gap lies at a point near k = (0, 0.25, 0). Here k is in the reciprocal axes of the conventional cell."]}, "run_times": {"relaxation_and_ground_state": ["The learned potential PET-MAD, first guess at the structure, which DFT may not use (12 atoms): 21 s on 4 vCPUs (Intel Xeon).", "r²SCAN single point, 2 runs (12 atoms): 15 s (72 k-points, spin-polarised) and 17 s (288 k-points) on 4 vCPUs (Intel Xeon).", "r²SCAN relaxation (12 atoms, 72 k-points, 6 steps): 10 s on 4 vCPUs (Intel Xeon).", "r²SCAN single point with band energies, 2 runs (12 atoms, 72 k-points): 9 s (bands at 13 k-points) and 16 s (bands at 72 k-points) on 4 vCPUs (Intel Xeon).", "Together these used 5.9 vCPU-minutes."]}}